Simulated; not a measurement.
{"property": "capture of carriers at a defect's level", "host": "Hf₀.₅Zr₀.₅O₂ in hafnia's polar orthorhombic form, with Hf and Zr in alternate (001) planes", "formula": "HfZrO4", "space_group": "Pc", "defect": "Ga on a site of Hf next to La on a site of Zr", "symbol": "Ga_Hf–La_Zr", "level": "(-1/-2)", "series": ["Capture at the levels of Ga_Hf–La_Zr in Hf₀.₅Zr₀.₅O₂ in hafnia's polar orthorhombic form, with Hf and Zr in alternate (001) planes", "Capture at the (-1/-2) level of Ga_Hf in Hf₀.₅Zr₀.₅O₂ in hafnia's polar orthorhombic form, with Hf and Zr in alternate (001) planes, alone and with a neighbouring defect", "Capture at the (-1/-2) level of La_Zr in Hf₀.₅Zr₀.₅O₂ in hafnia's polar orthorhombic form, with Hf and Zr in alternate (001) planes, alone and with a neighbouring defect"], "method": "Every value is calculated by DFT, and not measured, in our plane-wave PAW DFT code. Each is under its method's name: the screened hybrid HSE06; DD-r²SCAN, which is r²SCAN with a share of 1/ε∞ = 0.205 of unscreened exact exchange; the middle-range hybrid HISS; or plain r²SCAN, whose gap is too narrow. The cell has 144 sites, on r²SCAN's lattice, with one mean-value k-point and smooth cutoffs centred on 510 eV (HSE06 and HISS) and 540 eV (DD-r²SCAN and r²SCAN). Each charge's start came from a search of many sites, shapes and spins in r²SCAN and HSE06, on an earlier build. HSE06 relaxed those starts. To find two states that a downhill path joins, one charge's structure is then given the other charge and relaxed. Each method relaxed both states at those spins, and followed each along the line through the minima, with closed shells kept unpolarised. Lower electronic states were searched for at both minima's structures, and not at the other points. The points take a looser SCF tolerance than the default, which moved a test's energy by under 0.2 meV. Where the carrier leaves its orbital on the defect, the difference of the two curves is extended as a straight line. Levels have Kumagai and Oba's correction (Phys. Rev. B 89, 195205), and count from that method's own band edges. The ions beyond the cell are added, as a second vibration that a point charge displaces, to the relaxation energies, Huang–Rhys factors, light, barriers and cross-sections. Cross-sections follow Alkauskas, Yan and Van de Walle (Phys. Rev. B 90, 075202), on each method's anharmonic curves. All take HSE06's electron–phonon coupling with the bands within 26 meV of the edge, uncorrected for the cell's charge, and a point charge's Sommerfeld factor at HSE06's harmonic mean mass. That analysis is by our own code. There is no spin–orbit coupling, dispersion term, vibrational entropy or narrowing of the gap by vibrations.", "lab_check": {"result": "This kind missed most of the marks that were set before it was compared with measurements. Only its levels passed. The figures are HSE06's, mostly for Si, Ge and GaN, and no gate oxide or silicon nitride was checked.", "levels": "Passed in HSE06 and DD-r²SCAN, and missed in the other two. 55 of 57 were found, and missed by 0.13 eV on average (10% of the gap), and by up to 0.67. DD-r²SCAN's missed by 0.13, HISS's by 0.18 and r²SCAN's by 0.28. Differences within a host missed by 0.14 eV, which is 90% of their mean size, though those over 0.2 eV had the right sign in 93% of pairs. The only three in oxides (Ga₂O₃ and ZnO) were all about 0.4 eV too shallow (34 to 71% of their depth). HSE06's gaps of GaN and AlN are 8% too narrow, and the other hybrids' 5 to 16% too wide. Oxides' gaps may be further off.", "relaxation_energies": "Missed. 20 were too large by 0.17 eV on average (53% of the measured mean), as an offset and not a factor, and the other hybrids' were larger still. In GaN about 0.07 eV of that comes from how the measured ones are defined. Changes within a host were good to 28%, and those over 0.1 eV had the right sign in 96% of pairs. Ten phonon energies were 37% too low, largely as they leave out the ions beyond the cell.", "light": "Missed. All 16 energies were too low, by 0.45 eV on average (17%; DD-r²SCAN's missed by 12% and HISS's by 11%) and by up to 1.3 in ZnO, though changes over 0.2 eV within a host all had the right sign. Ten widths in GaN were within 11% on average, but their order was unreliable.", "cross_sections": "Missed badly. 30 of 44 got a value. The 16 that release under three times their relaxation energy were off by a median factor of 10, and by up to 10⁵. The other 14 were off by a median factor of about 6,000, and by up to 10¹⁰ or more, nearly all too low, as were all 7 at attractive centres.", "barriers": "Missed. The cross-sections' own had a value for only 11, which missed by 0.02 eV on average, or as much as their size. Of the 16 classical barriers on the curves, 8 were under 0.1 eV, and the rest were 0.12 to 2.3 eV. So a high barrier or a small cross-section here doesn't show that the real capture is slow."}, "known_error": "A random sample, of 69 levels of 25 defects, was repeated in HSE06 in a cell about twice as large, at one k-point. In gaps over 2 eV the levels moved by 0.3% of the gap on average, the relaxation energies by 1.5% of their mean and the barriers by 5% of theirs. In narrower gaps those were 1.3%, 7% and 27%, the last mostly in a few cases. Cross-sections typically moved under twofold, but at worst by over 10⁵ (in Ge). By the later, fuller set of those repeats, about one in nine distances between the minima, and one in seven Huang–Rhys factors, moved by 10% or more. Searching 26 crossings in all coordinates changed their barriers by about 20% of their mean, and lowered 5 by over 0.1 eV. In a small cell, VASP's HSE06 repeated 172 sums of the two relaxation energies to 0.3% of their mean in the wider gaps, and to 0.5% in the narrower. In one more it ended in another electronic state, and was 55% higher. A barrier that rests on an extended curve is rough. Searching 61 defects again, with three times the random moves, found a lower state at 7 of their 183 stable charges (4%).", "definitions": "Q is the mass-weighted distance along the straight line from the higher charge's minimum (x = 0) to the lower's (x = 1). A charge's relaxation energy is its energy at the other's structure above its own minimum. Its phonon energy is from the cell's curvature along Q about that minimum, and its Huang–Rhys factor counts the phonons in its relaxation. A barrier on the curves is the least classical energy at which the two states meet, with the carrier at its band's edge. Tunnelling or a crossing off the line can make a real activation energy far lower, and a repulsive centre's field adds to it. Marcus's is (released − λ)²/4λ, for the mean relaxation energy λ, where the two are within twofold. A capture is inverted if it releases more than the final charge's relaxation energy. Light's energies are vertical ones, between the level and that band's edge. They're given where they lie in the gap and both charges keep the carrier on the defect, and don't show that it glows. A width is at half height, for a Gaussian. It takes one vibration along the line for all those in the cell, and so is narrower than they would give wherever soft and stiff ones both take part. A cross-section is for direct capture by many phonons alone, into one final structure, and is the coefficient over √(3kT/m), with the density-of-states mass. It leaves out capture through excited or hydrogen-like states, other vibrations, Auger capture and light, so a real one can be far larger. The carrier is taken to be in its band, though many oxides trap holes by themselves. A host's atom between the sites, with an empty site beside it, has sometimes just swung aside by about 1 Å, with its bonds whole. A small v is a vacancy.", "notes_with_values_in_HSE06_unless_they_name_another_method": ["In this host HSE06 traps a hole with no defect, about 0.35 eV from its band's edge. So a defect binds one only by as much as its level is deeper than that.", "Some of these results are doubtful; see the notes after them."], "band_gap_eV": {"HSE06": 5.62, "DD-r²SCAN": 6.33, "HISS": 6.49, "r²SCAN": 4.47}, "level_above_valence_band_eV": {"HSE06": 1.24, "DD-r²SCAN": 1.61, "HISS": 1.68, "r²SCAN": 0.63}, "distance_between_the_minima_u½Å": {"HSE06": 3.02, "DD-r²SCAN": 3.04, "HISS": 3.11, "r²SCAN": 2.73}, "longest_move_of_an_atom_Å": {"HSE06": 0.27, "DD-r²SCAN": 0.28, "HISS": 0.29, "r²SCAN": 0.24}, "part_of_each_relaxation_energy_from_ions_beyond_the_cell_eV": 0.29, "states": [{"charge": -1, "net_spin_μB": 1, "structure_in_HSE06": "One Ga lies on a 7-fold site of Hf, with 5 O at 1.88 to 2.09 Å. One La lies on a 7-fold site of Zr, with 8 O at 2.32 to 2.78 Å. Those two atoms are 3.68 Å apart.", "relaxation_is_a_rough_one_from_an_extended_curve_in": "HSE06, DD-r²SCAN, HISS and r²SCAN", "relaxation_energy_eV": {"HSE06": 1.2, "DD-r²SCAN": 1.27, "HISS": 1.42, "r²SCAN": 0.95}, "phonon_energy_meV": {"HSE06": 32, "DD-r²SCAN": 33, "HISS": 34, "r²SCAN": 28}, "Huang_Rhys_factor": {"HSE06": 32.0, "DD-r²SCAN": 34.0, "HISS": 37.0, "r²SCAN": 27.0}}, {"charge": -2, "net_spin_μB": 0, "structure_in_HSE06": "One Ga lies on a 7-fold site of Hf, with 5 O at 1.87 to 2.33 Å. One La lies on a 7-fold site of Zr, with 8 O at 2.28 to 2.81 Å. Those two atoms are 3.61 Å apart.", "relaxation_energy_eV": {"HSE06": 1.6, "DD-r²SCAN": 1.65, "HISS": 1.81, "r²SCAN": 1.25}, "phonon_energy_meV": {"HSE06": 34, "DD-r²SCAN": 34, "HISS": 35, "r²SCAN": 33}, "Huang_Rhys_factor": {"HSE06": 42.0, "DD-r²SCAN": 43.0, "HISS": 47.0, "r²SCAN": 33.0}}], "electron_capture": {"reaction": "Ga_Hf–La_Zr(-1) + e⁻ → Ga_Hf–La_Zr(-2)", "centre": "repulsive", "energy_released_eV": {"HSE06": 4.38, "DD-r²SCAN": 4.72, "HISS": 4.82, "r²SCAN": 3.84}, "Marcus's_barrier_eV": {"HSE06": 1.59, "DD-r²SCAN": 1.82, "HISS": 1.58, "r²SCAN": 1.69}, "emitted_light_eV": {"HSE06": 2.78, "DD-r²SCAN": 3.07, "HISS": 3.01, "r²SCAN": 2.58}, "its_width_at_0_K_eV": {"HSE06": 0.65, "DD-r²SCAN": 0.66, "HISS": 0.7, "r²SCAN": 0.59}, "direct_multiphonon_cross_section_at_300_K_cm²": {"HSE06": "under 1e-24", "DD-r²SCAN": "under 1e-24", "HISS": "under 1e-24", "r²SCAN": "under 1e-24"}, "in_HSE06": {"coupling_eV_per_u½Å": 0.0085, "coupling_taken_at": "Ga_Hf–La_Zr(-1)", "Sommerfeld_factor_at_300_K": 0.015}}, "hole_capture": {"reaction": "Ga_Hf–La_Zr(-2) + h⁺ → Ga_Hf–La_Zr(-1)", "centre": "attractive", "energy_released_eV": {"HSE06": 1.24, "DD-r²SCAN": 1.61, "HISS": 1.68, "r²SCAN": 0.63}, "barrier_rests_on_an_extended_curve_in": "HSE06, DD-r²SCAN, HISS and r²SCAN", "barrier_on_the_curves_eV": {"HSE06": 0.0, "DD-r²SCAN": 0.03, "HISS": 0.01, "r²SCAN": 0.03}, "Marcus's_barrier_eV": {"HSE06": 0.0, "DD-r²SCAN": 0.0, "HISS": 0.0, "r²SCAN": 0.05}, "absorbed_light_that_frees_the_carrier_eV": {"HSE06": 2.84, "DD-r²SCAN": 3.26, "HISS": 3.49, "r²SCAN": 1.88}, "doubts_on_the_cross_section": "A value over 1.7e-14 cm² passes what s-wave scattering allows at 300 K, so it only shows that the capture is very fast.", "direct_multiphonon_cross_section_at_300_K_cm²": {"HSE06": 1.1e-13, "DD-r²SCAN": 5.4e-14, "HISS": 7.7e-14, "r²SCAN": 3.1e-14}, "its_range_among_the_hybrids_in_decades": 0.3, "in_HSE06": {"coupling_eV_per_u½Å": 0.014, "coupling_taken_at": "Ga_Hf–La_Zr(-1)", "Sommerfeld_factor_at_300_K": 18.0, "coefficient_at_300_K_cm³_per_s": 7.9e-07, "cross_section_cm²": {"150 K": 2.4e-13, "450 K": 6.3e-14}, "its_activation_energy_near_300_K_eV": -0.03}}, "agreement_between_methods": {"the_level_lies": {"in the gap's lower half": "HSE06, DD-r²SCAN, HISS and r²SCAN"}, "the_lower_barrier_on_the_curves_is": {"the hole's": "HSE06, DD-r²SCAN, HISS and r²SCAN"}, "the_electron's_capture_is": {"inverted": "HSE06, DD-r²SCAN, HISS and r²SCAN"}, "the_hole's_capture_is": {"inverted": "HSE06, DD-r²SCAN and HISS", "not inverted": "r²SCAN"}, "range_of_λ_among_the_hybrids_as_percent_of_its_mean": 15}, "atoms_in_HSE06": {"orbital_that_takes_the_carrier": "By Löwdin's projections at x = 0.5 and one k-point, which can make like atoms differ, it has 42% on O13 (mostly p), 33% on O2 (mostly p) and 6% on O14 (mostly p), and 9% on the half of the atoms that is furthest from the defect.", "bonds_and_near_distances_that_change_most_Å_from_-1_to_-2": ["O2–O13 2.13 → 2.48", "O5–Ga1 2.095 → 2.330", "O2–La1 2.432 → 2.275", "Hf1–O13 2.122 → 2.026", "Zr1–O13 2.191 → 2.110", "Zr2–O15 2.072 → 2.152", "O2–Ga1 1.926 → 1.870"], "columns": "atom | place at x = 0, in Å from the defect's middle | move to x = 1, in Å | moments at x = 0 and 1, in μB | Bader charges likewise", "nearest_atoms": ["Ga1 | -0.04 -1.27 -1.33 | 0.12 0.07 0.09 | 0.00 0.00 | 2.03 2.03", "La1 | 0.04 1.27 1.33 | -0.02 0.05 0.02 | 0.03 0.00 | 2.20 2.19", "O1 | -0.68 0.40 -1.90 | -0.03 -0.03 -0.05 | 0.00 0.00 | -1.36 -1.36", "O2 | 0.93 -0.71 0.24 | 0.01 0.27 0.00 | 0.42 0.00 | -1.10 -1.36", "O3 | 1.17 -2.43 -2.34 | -0.02 0.03 -0.01 | 0.00 0.00 | -1.38 -1.38", "O4 | -1.15 -2.24 -0.02 | 0.05 0.02 -0.02 | 0.00 0.00 | -1.37 -1.37", "O5 | -1.46 -2.25 -2.52 | -0.04 -0.05 -0.03 | 0.00 0.00 | -1.37 -1.36", "O6 | 1.36 2.61 2.68 | 0.01 0.02 0.02 | 0.00 0.00 | -1.38 -1.38", "O7 | -1.99 0.39 0.53 | -0.01 0.01 -0.01 | 0.00 0.00 | -1.35 -1.35", "O8 | -0.77 0.41 3.38 | -0.01 0.01 0.02 | 0.00 0.00 | -1.37 -1.37", "O9 | 1.58 2.61 -0.01 | 0.02 0.03 0.01 | 0.00 0.00 | -1.38 -1.38", "O10 | -1.24 2.91 0.01 | -0.01 0.02 -0.01 | 0.00 0.00 | -1.39 -1.40", "O11 | -1.40 2.86 2.66 | -0.02 0.03 0.03 | 0.01 0.00 | -1.38 -1.38", "O12 | 1.97 0.06 -2.20 | -0.01 0.00 -0.01 | 0.00 0.00 | -1.33 -1.34", "O13 | 1.58 -2.74 0.24 | 0.01 -0.10 -0.03 | 0.47 0.00 | -1.04 -1.34", "Zr1 | -0.13 -3.54 1.35 | 0.05 0.00 -0.05 | 0.00 0.00 | 2.74 2.73", "Zr2 | 2.62 -1.23 1.37 | -0.11 -0.04 -0.10 | -0.01 0.00 | 2.73 2.72", "Hf1 | 2.86 -3.54 -1.24 | -0.02 -0.01 0.04 | 0.01 0.00 | 2.77 2.76", "O14 | 3.38 -4.56 0.56 | 0.06 -0.08 -0.01 | 0.04 0.00 | -1.35 -1.36", "O15 | 3.90 -2.24 2.64 | -0.01 0.02 -0.02 | 0.00 0.00 | -1.39 -1.40"]}, "curves_in_HSE06": {"columns": "x | Q in u½Å | the cell's energy in eV above its own minimum, of Ga_Hf–La_Zr(-1) | of Ga_Hf–La_Zr(-2). Brackets mark a point that the curve leaves out, as one charge's electrons are changing their state there or before it, and a dash one that wasn't obtained.", "points": ["-1.32 | -3.99 | 2.631 | (7.710)", "-0.69 | -2.10 | 0.627 | 4.012", "-0.37 | -1.11 | 0.165 | 2.540", "0.00 | 0.00 | 0.000 | 1.312", "0.25 | 0.75 | 0.066 | 0.725", "0.50 | 1.51 | 0.248 | 0.317", "0.75 | 2.26 | 0.522 | 0.078", "1.00 | 3.02 | (0.848) | 0.000", "1.33 | 4.03 | (1.163) | 0.136", "1.70 | 5.13 | – | 0.598", "2.07 | 6.26 | – | 1.402", "2.46 | 7.43 | – | 2.604"]}, "host_crystal": {"primitive_cell_Å": ["0.0000 5.0511 0.0000", "-0.0077 0.0000 5.0781", "5.2654 0.0000 -0.0080"], "supercell_matrix": [[-2, 1, -1], [1, -2, -1], [-1, -2, 1]], "nearest_image_Å": 12.5, "means_over_directions_in_r²SCAN": {"optical_permittivity": 4.88, "static_permittivity": 23.6, "mean_longitudinal_optical_phonon_meV": 83}, "masses_of_one_band_and_valley_in_HSE06": {"electron": {"density_of_states": 1.8, "harmonic_mean": 1.8}, "hole": {"density_of_states": 2.5, "harmonic_mean": 1.7}}}, "notes_on_the_results": {"notes_with_values_in_HSE06_unless_they_name_another_method": ["Ga_Hf–La_Zr(-1) is never the lowest charge (a negative U), by at least 0.26 eV: 0 and -2 are equal at 1.50 eV from the valence band's edge."]}, "run_times": ["HSE06 relaxation and search for lower electronic states in our DFT code, 3 runs (144 atoms): 35 to 73 s each on one H100.", "HSE06 in our DFT code: both charges' relaxations, the points of both curves, and the searches for lower electronic states (144 atoms): 227 s on one H100.", "HSE06 relaxation of the perfect supercell, and band edges in the primitive cell, in our DFT code (144 atoms): 24 s on one H200.", "HSE06 electron–phonon couplings with the band edges in our DFT code (144 atoms): 137 s on one H100.", "DD-r²SCAN in our DFT code: both charges' relaxations, the points of both curves, and the searches for lower electronic states (144 atoms): 263 s on one H100.", "DD-r²SCAN relaxation of the perfect supercell, and band edges in the primitive cell, in our DFT code (144 atoms): 24 s on one H200.", "HISS in our DFT code: both charges' relaxations, the points of both curves, and the searches for lower electronic states (144 atoms): 285 s on one H100.", "HISS relaxation of the perfect supercell, and band edges in the primitive cell, in our DFT code (144 atoms): 34 s on one H200.", "r²SCAN in our DFT code: both charges' relaxations, the points of both curves, and the searches for lower electronic states (144 atoms): 938 s on 32 vCPUs (Intel Xeon 6975P-C).", "r²SCAN relaxation of the perfect supercell, and band edges in the primitive cell, in our DFT code (144 atoms): 17 s on 32 vCPUs (AMD EPYC)."]}